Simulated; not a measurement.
{"formula": "KH2PO3S", "space_group": "Cm", "property": "lattice thermal conductivity", "of": {"temperature_K": 600}, "method": {"name": "the phonons' Boltzmann equation with three-phonon, four-phonon and isotope scattering, and wave-like tunnelling between branches, on forces from r²SCAN", "program": "The DFT code, phono3py 4.13 and FourPhonon 1.3, with our own scripts for the force constants", "known_error": "In our tests near 300 K, some in PBEsol, crystals that were too anharmonic for this method or had imaginary modes came out at 0.3 to 4 times the measured value."}, "notes": ["An element's sites are numbered in the order in which the structure lists them.", "Wavevectors q are in the reciprocal axes of the conventional cell.", "The remaining notes are on the crystal's structure and ground state.", "The gap in r²SCAN is typically 20 to 30% too narrow, by our tests."], "caution": "Some of these results are doubtful; see the notes after them.", "structure": {"cell": {"a": 6.51, "b": 6.311, "c": 5.925, "beta": 109.51}, "sites": [["K", "2a", 0, 0, 0], ["H", "4b", 0.1734, 0.1906, 0.5808], ["P", "2a", 0.5003, 0, 0.5001], ["O", "2a", 0.2612, 0, 0.4854], ["O", "4b", 0.1133, 0.305, 0.6627], ["S", "2a", 0.5461, 0, 0.1871]], "relaxed_in": "r²SCAN", "starting_structure": "a measured one from the Crystallography Open Database"}, "values": {"conductivity_W_per_m_K": null}, "ground_state": {"method": "r²SCAN", "program": "dft", "energy_above_hull_meV_per_atom": 0, "magnetic_order": "none"}, "notes_on_the_results": {"notes": ["The conductivity isn't settled, since the calculation gives its phonons a mean width of 13.9% of their frequencies, which is too wide for the method, whose limit is 8%. That width may be the method's error, since the crystal has stiff bonds, with phonons up to 2861 cm⁻¹, and where such bonds swing, as in a molecular ion, this method can overstate four-phonon scattering. Without four-phonon scattering, whose calculated rates are unsure once they are so high, the mean width would be 5.6%. The fitted force constants give no imaginary phonon.", "The solution itself came to 1.13 W/(m K), as a mean over directions. That and the figures below may be far off, and count as no values. In our tests, crystals that were too anharmonic mostly came out at 0.4 to 0.9 times their measured conductivities, but CuI at 4 times. The force constants were fitted to the forces in 178 randomly displaced supercells, with Born charges found by perturbation theory with r²SCAN.", "By direction, the solution came to 1.11 W/(m K) along a, 1.53 along b and 0.84 along c, and its principal values are 0.73, 1.13 and 1.53. The lowest lies 13° from the normal to a and b.", "The heat capacity is 2.26 MJ/(m³ K). In displacements as large as classical thermal motion's, the cubic forces are 24% of the harmonic ones. The strongest bonds set that figure, which says little of a loosely held atom. Over all the modes, most of which carry little heat, the phonons' widths are on average 13.9% of their frequencies, and would be 5.6% without four-phonon scattering. Four-phonon collisions make 38% of the scattering of those that carry the heat.", "Half of the heat is carried by phonons below 62 cm⁻¹, and nine tenths below 431, in a spectrum that reaches 2861 and whose widest gap runs from 1288 to 2589. Half is carried by free paths of over 1.6 nm, in modes that hold 2.1% of the heat capacity. Half is carried by phonons that are faster than 2.4 km/s, and half by those that live longer than 0.78 ps. These medians follow whichever modes still carry the heat, so more scattering can raise them. Those figures are of the mean over directions. In the worst one, half of the heat is carried by modes that hold 0.50% of the heat capacity, and the carriers' velocities have a median component that way of 1.8 km/s, and their lifetimes a median of 1.3 ps. In the best, those are 2.1%, 1.8 km/s and 0.59 ps.", "By frequency, in steps of 50 cm⁻¹ from zero, the shares of the heat are 39, 27, 6, 4, 7, 0, 6, 1, 1 and 5%, with 5% above 500. By branch, counted from the lowest at each wavevector, the first 6 carry 18, 24, 22, 3, 3 and 1%, and the other 18 together 29%.", "These are the 8 modes with the largest shares of the heat on this mesh of 1,458 wavevectors, each with its number of equivalent wavevectors, its frequency, speed and lifetime, and their joint share: branch 3 at q = (1/9, 1/9, 0), ×4, 44 cm⁻¹, 4.6 km/s, 4.0 ps, 2.9%; branch 3 at q = (0, 0, 1/9), ×2, 29 cm⁻¹, 4.3 km/s, 5.8 ps, 2.2%; branch 2 at q = (1/9, 0, 0), ×2, 22 cm⁻¹, 3.4 km/s, 8.8 ps, 2.0%; branch 3 at q = (0, 1/9, 0), ×2, 30 cm⁻¹, 4.9 km/s, 3.4 ps, 1.6%; branch 2 at q = (0, 1/9, 0), ×2, 21 cm⁻¹, 3.5 km/s, 6.3 ps, 1.5%; branch 2 at q = (1/9, 1/9, −1/9), ×4, 25 cm⁻¹, 2.7 km/s, 5.5 ps, 1.4%; branch 3 at q = (1/9, 0, 0), ×2, 26 cm⁻¹, 4.3 km/s, 3.2 ps, 1.1%; branch 3 at q = (0, 1/9, 1/9), ×4, 39 cm⁻¹, 4.3 km/s, 1.7 ps, 1.1%. The modes nearest Γ also stand for the longer waves that the mesh misses, so their shares, and those of the lowest frequencies, depend on the mesh. The four-phonon rates are sampled at random, so the lifetime and share of a mode that is scattered mostly that way can be far off.", "It would be 33% higher without four-phonon scattering, the same with one isotope of each element, and the same by relaxation times, which treat every collision as resisting the flow. Tunnelling between modes gives 60% of it, or 0.68 W/(m K), which is left out of the shares of the heat above. Our own correction for the longest sound waves, which phono3py's mesh samples poorly, gives 4% of the conductivity. In grains of 100 nm, whose walls scatter every phonon, it is 1.10 W/(m K), or 97% as much. Of the heat in those grains, tunnelling aside, half is carried below 65 cm⁻¹ and nine tenths below 451, and the lowest three branches carry 62%. With the bulk crystal's tunnelling, the conductivity within such a grain is 1.09 W/(m K) along a, 1.50 along b and 0.82 along c. Tunnelling isn't calculated again for the mean values without four-phonon scattering, with one isotope of each element and in grains, but is held at 0.68 W/(m K).", "By the fitted force constants, the lowest optical mode at Γ is 88 cm⁻¹, with 71% of its kinetic energy on K and 14% on O (11% on O2); and the lowest mode of the waves that double the cell, at q = (0, 0, 1/2), is 54 cm⁻¹, moving the atoms mostly along b, with 31% of its kinetic energy on O (20% on O2 and 11% on O1), 28% on S, 21% on P and 19% on K.", "At 600 K its phonons are strongly damped. Heat then also shifts their frequencies, which is left out, and can change the value by a third or more. The widths and the four-phonon share may be too high, and the conductivity too low, since the crystal has stiff bonds, with phonons up to 2861 cm⁻¹, and where such bonds swing, as in a molecular ion, this method can overstate four-phonon scattering. Hydrogen's zero-point motion is large, and its effect on the force constants is left out. In our test, r²SCAN gave LiH 1.5 times its measured conductivity, and NaH 3 times a pressed pellet's.", "A separate calculation of its harmonic spectrum, by frozen waves, found no imaginary mode at its own wavevectors."]}, "run_times": {"this_property": ["Drawing of randomly displaced supercells: 1 s on 4 vCPUs (Intel Xeon).", "r²SCAN single point, 182 runs: from 6 s (24 atoms, 2×2×2 k-mesh) to 21 s (40 atoms, 2×2×2 k-mesh) on 4 vCPUs (AMD EPYC), summing to 36 min.", "r²SCAN DFPT permittivity and Born charges with their ground state (8 atoms, 100 k-points, further k-points of its own for the field's response): 7 s on 16 vCPUs (AMD EPYC).", "phono3py and FourPhonon, phonon Boltzmann transport with three-phonon scattering and randomly sampled four-phonon processes, after a fit of force constants to given forces (8 atoms, 1,458 three-phonon q-points): 6.3 min on 16 vCPUs (AMD EPYC).", "Together these used 4.1 vCPU-hours."]}}